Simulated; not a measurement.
{"formula": "BiVO4", "space_group": "Pbcn", "property": "point defect", "of": {"defect": "Si on V's site"}, "method": {"name": "r²SCAN supercell at one k-point, searched from several starting structures in PBEsol, relaxed in VASP, given its energies by single points in our DFT code, corrected for its size, and set against HSE06's band edges", "program": "VASP 6.6.1 for the supercells' structures, with our DFT code for their energies, our DFT code for the band edges and the permittivity, and pydefect 0.10.1 for the correction", "known_error": "Twenty-four acceptors' levels were 0.26 eV from measured ones on average, and mostly too deep; formation energies were 0.5 eV off for Schottky and Frenkel pairs, nearly all in halides, and a like calculation of neutral oxygen vacancies was 0.8 eV off. All those tests but the oxygen vacancies' had VASP's energies for the supercells, and not our DFT code's. The cells weren't relaxed again in our DFT code, which would usually change the energies only slightly."}, "notes": ["Its structure at a charge of +1 isn't described here, and may differ by bonds that are broken or made. Only the nearest neighbours are listed, so longer bonds may be left out. In such a compound of Bi and V, HSE06's gap may be too wide as well as too narrow, and the levels' depths err with it. The edges' error also passes into the formation energies of charged states, and of those with a shallow or localised carrier.", "The remaining notes are on the crystal's structure and ground state.", "A real form can lie above another if it is made at high pressure or temperature. DFT can also misrank two forms, as r²SCAN puts rutile above anatase, and hcp Co above bcc.", "With spin–orbit coupling a gap in r²SCAN is usually too narrow, so it needn't be nearer the real one than the gap without."], "caution": "Some of these results are doubtful; see the notes after them.", "values": {"host_band_gap_eV": 3.73, "stable_charges": null, "transition_levels": [{"charges": "+2/+1", "above_valence_band_eV": null, "below_conduction_band_eV": null}, {"charges": "+1/-1", "above_valence_band_eV": null, "below_conduction_band_eV": null}], "formation_energy_with_fermi_level_at_valence_band_top_eV": {"+2": 0.77, "+1": null, "-1": 2.55}, "formation_energy_with_fermi_level_in_mid_gap_eV": 0.69, "growth_for_these_energies": {"favours_the_defect": "most", "chemical_potentials_from_elements_at_0_K_eV": {"Si": -6.86, "V": -6.35}, "in_equilibrium_with": ["O₂ gas at 1000 K and 1 bar", "solid SiO₂ from the Materials Project", "solid Bi₄Si₃O₁₂ from the Materials Project"]}, "unpaired_electrons": {"+2": 1, "+1": 0, "-1": 0}}, "structure": {"cell": {"a": 5.023, "b": 11.979, "c": 5.307}, "sites": [["Bi", "4c", 0, 0.1148, 0.25], ["V", "4c", 0, 0.3935, 0.25], ["O", "8d", 0.1467, 0.3076, 0.0436], ["O", "8d", 0.2442, 0.0343, 0.9154]], "relaxed_in": "r²SCAN", "starting_structure": "a measured one from the Crystallography Open Database"}, "ground_state": {"method": "r²SCAN", "program": "our DFT code", "energy_above_hull_meV_per_atom": 8, "magnetic_order": "none"}, "notes_on_the_results": {"notes": ["Charges from +3 to −1 were calculated, in a supercell of 96 atoms whose images lie 10.6 Å apart. There, at one mean-value k-point, away from Γ, VASP relaxed 15 defect structures with PBEsol, and then, with r²SCAN, the best at each charge that the defect held. A relaxation stops, often at its first step in the second functional, once it is predicted to gain under 4 meV more in the first or 8 meV in the second, and that gain is counted. One that runs out of steps may have up to 50 meV left. The size correction (after Kumagai and Oba) uses a static permittivity taken as 34 to 189 by axis. In our DFT code's perturbation theory with r²SCAN a polar vibration is too near zero in frequency to fix the permittivity, and that vibration is taken as real and very soft.", "Aligned by the mean electrostatic potential, HSE06's valence-band top lies 0.52 eV below r²SCAN's, and its conduction-band bottom 0.46 eV above r²SCAN's, whose gap is 2.76 eV with the supercell's settings. These values leave out spin–orbit coupling, which narrows the ground state's gap by 0.16 eV. Unless it is said below, a deep level stays put while those edges move, so its depth changes by that edge's shift.", "The formation energies and levels are from single points in our DFT code with r²SCAN, at the same k-point, on the structures that VASP relaxed: the perfect cell's and the defect's at charges of +3, +2, +1 and −1, and also as the trapped hole distorts it. The elements' energies are our DFT code's too, as the chemical potentials are. The structures, the spins, the orbitals that decide which states count and the relaxation that follows a capture are VASP's. So are r²SCAN's own gap and band edges above.", "At a charge of −1, it has 4 O at 1.65 Å, where V had 4 O at 1.67 to 1.78 Å. At a charge of +2, with one unpaired electron and 88% of the atoms' spin on two O, it has 5 O at 1.61 to 1.91 Å, where V had 4 O at 1.67 to 1.78 Å, and lies 0.8 Å off the site, and one O atom has moved 0.9 Å towards the defect's site, and two O have formed a bond of 1.38 Å.", "The following capture's numbers are only for information, and aren't settled, since one of its two states is never stable. At a charge of 0 the defect can capture an electron from the conduction-band bottom, which frees 3.18 eV. The atoms then move, by 6.9 amu^½ Å in mass-weighted distance, and give 1.18 eV to phonons, so the emission peaks at 2.00 eV. Of that relaxation, 0.32 eV is the correction for the cell's size, mostly for the ions' polarisation beyond it. The motion and its forces are only those within the cell. By the forces that set off that motion, the phonons' mean energy is 52 meV, and so the Huang–Rhys factor is 22. That makes the band 0.59 eV wide at half its height in the cold, and 0.67 eV at 300 K. The two states' parabolas cross 0.85 eV up, which is the classical barrier to capture without light. Any error in HSE06's gap passes into these energies. This capture is at the level (0/−1), 0.55 eV above the valence-band top and 3.18 eV below the conduction-band bottom. That isn't among the levels above, since the state at a charge of 0 misses being stable by 0.04 eV where it comes nearest. In that state the hole traps itself. 75% of its orbital is on one O, with 12% on another O nearby. The first O's bond to Si, of 1.64 Å, lengthens by 0.04 Å, and its 2 bonds to Bi, of 2.33 to 2.51 Å, lengthen by between 0.21 and 0.37 Å. Stiff modes rule the phonons' mean energy, and far softer ones the atoms' motion, so that Huang–Rhys factor can't be trusted. The electron is taken from its band's edge, though by this method it first traps itself in this crystal, by 0.60 eV, which would lower the zero-phonon line by as much. In our tests in GaN, this method's emission peaks were 0.15 to 0.9 eV too low.", "The closed shell at a charge of +1 came out unstable beside a stable open one, from whose structure it wasn't started. So a lower form or spin of it may have been missed, and its energy and levels aren't settled.", "These numbers aren't settled, and are only for information. The charges that came out stable are +2 and −1. With the Fermi level at the valence-band top, the formation energy came out at 1.64 eV at a charge of +1. Counted from the valence-band top, the runs put the level (+2/−1) at 0.60 eV.", "With the Fermi level at the valence-band top, the formation energy is 2.00 eV at a charge of 0. By these runs that charge is never stable.", "O₂ is taken as no richer than at 1000 K and 1 bar, and all else is at 0 K. With the Fermi level less than 1.18 eV below the conduction-band bottom its energy is below zero, so it would form until it had pushed the Fermi level back.", "The remaining notes are on the crystal's structure and ground state.", "The crystal lies 8 meV per atom above another structure of this formula, one from the Materials Project in space group I4_1/a.", "Without spin–orbit coupling, a wide gap in r²SCAN of an oxide of Bi is typically within about 10% of the measured edge of absorption."]}, "run_times": {"this_property": ["Our DFT code, r²SCAN single point, 7 runs: from 13 s (24 atoms, 32 k-points) to 2.6 min (96 atoms, 1 k-point, spin-polarised, charged cell) on 4 vCPUs (Intel Xeon), summing to 9.9 min.", "Our DFT code, HSE06 single point with band energies (24 atoms, 36 k-points, bands at 6 k-points): 3.5 min on 16 vCPUs (AMD EPYC).", "Our DFT code, r²SCAN single point with band energies, 2 runs (24 atoms, 64 k-points): 14 s (bands at 4 k-points) and 53 s (bands at 14 k-points) on 4 vCPUs.", "Our DFT code, r²SCAN DFPT Γ-point phonons, permittivity and Born charges with their ground state (24 atoms, 48 k-points, further k-points of its own for the field's response): 6.5 min on 16 vCPUs (Intel Xeon).", "Our DFT code, r²SCAN DFPT Γ-point phonons with their ground state (24 atoms, 192 k-points): 4.4 min on 16 vCPUs (Intel Xeon).", "pydefect, finite-size charge corrections, 26 runs: 2 to 4 s each on 4 vCPUs (AMD EPYC), summing to 69 s.", "Its runs, timed or not, include those on the perfect crystal, and any on an element, but not those behind its hull of competing phases."]}}